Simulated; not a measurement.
{"formula": "Ni3Rh2Ga8", "space_group": "Cmmm", "property": "relaxed structure and formation energy", "method": {"name": "r²SCAN", "program": "dft", "known_error": "On alloys and other crystals with few anions or none in our tests, it missed measured formation enthalpies by 0.05 eV per atom and volumes by 1.5% on average. Its competing phases and elements may have used any of our builds. Put on one zero, their energies agreed within 0.13 meV per atom in nine of ten, but about one magnetic run in fifty ended in another state."}, "notes": ["A learned potential took the relaxation's first steps, and DFT finished it. No distortion of lower symmetry was looked for, except any that an order of spins or orbitals brings, so the crystal may be unstable against one.", "The hull is built from a list of measured and predicted phases of these elements, in the same method. Most of those were relaxed by a learned potential and then loosely by DFT, which in a few left the potential's cell as it was.", "In our tests the cohesive energies of 22 transition metals missed by 0.4 eV per atom on average, and a compound carries its elements' errors in proportion.", "The states at the Fermi level are averaged over about 0.1 eV.", "A label such as Ni1 counts that element's sites, in the structure's order.", "The formation energy is relative to ferromagnetic fcc Ni, fcc Rh and α-Ga.", "Our list of phases has no other structure of this formula, so none was compared."], "structure": {"cell": {"a": 8.063, "b": 11.625, "c": 4.079}, "sites": [["Ni", "2a", 0, 0, 0], ["Ni", "4h", 0.242, 0, 0.5], ["Rh", "4i", 0, 0.2433, 0], ["Ga", "4j", 0, 0.1273, 0.5], ["Ga", "4j", 0, 0.3819, 0.5], ["Ga", "8p", 0.2372, 0.3791, 0]], "relaxed_in": "r²SCAN", "before_relaxation": {"source": "a calculated one from the Alexandria database", "space_group": "Cmmm", "cell": {"a": 8.177, "b": 11.752, "c": 4.139}, "sites": [["Ni", "2a", 0, 0, 0], ["Ni", "4h", 0.2417, 0, 0.5], ["Rh", "4i", 0, 0.2445, 0], ["Ga", "4j", 0, 0.1282, 0.5], ["Ga", "4j", 0, 0.3817, 0.5], ["Ga", "8p", 0.238, 0.3787, 0]]}}, "values": {"formation_energy_eV_per_atom": -0.428, "energy_above_hull_meV_per_atom": 79, "cohesive_energy_eV_per_atom": 4.09, "band_gap_eV": 0.0, "states_at_fermi_level_per_eV_per_atom": 0.43, "unenhanced_sommerfeld_coefficient_mJ_per_K2_per_mol_of_atoms": 1.02, "density_g_per_cm3": 8.16, "volume_Å3_per_atom": 14.71, "magnetic_order": "none", "dimensions_of_bonding": 3, "is_polar": false, "nearest_neighbours_Å": {"Ni–Ga": 2.45, "Rh–Ga": 2.45}, "neighbours": {"Ni1": "8 Ga (4 at 2.52 and 4 at 2.54 Å), 4 Ni at 2.82 Å and 2 Rh at 2.83 Å", "Ni2": "8 Ga (2 at 2.45, 4 at 2.48 and 2 at 2.49 Å) and 2 Ni at 2.82 Å", "Rh": "8 Ga at 2.45 to 2.60 Å and 1 Ni at 2.83 Å", "Ga1": "2 Rh at 2.45 Å, 4 Ni (2 at 2.45 and 2 at 2.52 Å) and 6 Ga (4 at 2.94 and 2 at 2.96 Å)", "Ga2": "2 Ni at 2.49 Å, 2 Rh at 2.60 Å and 6 Ga (1 at 2.75, 4 at 2.80 and 1 at 2.96 Å)", "Ga3": "2 Rh at 2.48 and 2.55 Å, 3 Ni (2 at 2.48 and 1 at 2.54 Å) and 6 Ga at 2.80 to 3.01 Å"}, "lowest_mixture_of_other_formulas": [{"formula": "Ni2Ga3", "space_group": "P-3m1", "share_of_atoms": 0.577, "formation_energy_eV_per_atom": -0.426, "structure_is_from": "the Materials Project"}, {"formula": "Rh3Ga5", "space_group": "P-1", "share_of_atoms": 0.308, "formation_energy_eV_per_atom": -0.633, "structure_is_from": "the Materials Project"}, {"formula": "RhGa2", "space_group": "Pnma", "share_of_atoms": 0.115, "formation_energy_eV_per_atom": -0.578, "structure_is_from": "OQMD"}], "energy_above_that_mixture_meV_per_atom": 79}, "notes_on_the_results": {"notes": ["No lower state came from starting with parallel or opposed spins."]}, "run_times": {"relaxation_and_ground_state": ["The learned potential PET-OMat, first guess at the structure, which DFT may not use (13 atoms): 9 s on 4 vCPUs (Intel Xeon).", "r²SCAN single point, 7 runs (13 atoms): from 17 s (180 k-points, light settings) to 36 s (180 k-points, spin-polarised, light settings) on 4 vCPUs (Intel Xeon), summing to 3.0 min.", "r²SCAN single point, 5 runs: from 12 s (13 atoms, 432 k-points) to 77 s (26 atoms, 160 k-points, spin-polarised, light settings) on 16 vCPUs (Intel Xeon), summing to 2.8 min.", "r²SCAN relaxation, 2 runs (13 atoms): 18 s (224 k-points, 6 steps) and 27 s (432 k-points, 4 steps) on 16 vCPUs (Intel Xeon).", "r²SCAN single point with band energies (13 atoms, 240 k-points, bands at 185 k-points): 20 s on 16 vCPUs (Intel Xeon).", "Together these used 75 vCPU-minutes."]}}